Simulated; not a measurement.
{"formula": "Cs2NaAl3F12", "space_group": "R-3m", "property": "spin–orbit splittings at the band edges", "method": {"name": "r²SCAN with spin–orbit coupling", "program": "dft", "known_error": "In our tests on 11 semiconductors with no atom heavier than tellurium, r²SCAN's split-off energies were typically 5% under the measured ones (in Carrier and Wei, arXiv:cond-mat/0403409), while its gaps are usually too narrow, and its spin splittings have had only one test against measurement (Sakano et al., arXiv:1205.3005)."}, "notes": ["The bands, and so the gap, were made self-consistent with spin–orbit coupling, with no atom moved.", "The crystal has an inversion, which with time reversal keeps every level twofold, so no band's spins are split.", "Coordinates of k are in the reciprocal axes of the conventional cell.", "The remaining notes are on the crystal's structure and ground state.", "The gap of a halide in r²SCAN is typically 25 to 35% too narrow, by our tests."], "structure": {"cell": {"a": 7.026, "c": 18.229}, "sites": [["Cs", "6c", 0, 0, 0.3785], ["Na", "3a", 0, 0, 0], ["Al", "9d", 0.5, 0, 0.5], ["F", "18h", 0.1251, 0.8749, 0.173], ["F", "18h", 0.1545, 0.8455, 0.9295]], "relaxed_in": "r²SCAN", "starting_structure": "a measured one from the Crystallography Open Database"}, "values": {"r²SCAN_gap_without_the_coupling_eV": 8.15, "r²SCAN_gap_with_the_coupling_eV": 8.15, "valence_top_at": "zone-boundary point k = (0, 0, 1.5)", "conduction_bottom_at": "Γ", "valence_spin_splitting_meV": 0, "valence_spin_splitting_coefficient_α_eV_Å": 0, "conduction_spin_splitting_meV": 0, "conduction_spin_splitting_coefficient_α_eV_Å": 0}, "ground_state": {"method": "r²SCAN", "program": "dft", "energy_above_hull_meV_per_atom": 0, "magnetic_order": "none"}, "notes_on_the_results": {"notes": ["Without the coupling, neither edge is a threefold level that lies clear of the other bands, so no split-off energy is given."]}, "run_times": {"this_property": ["r²SCAN+SOC single point with band energies (18 atoms, 50 k-points, with a search for the band edges over many further k-points): 12 s on 16 vCPUs (AMD EPYC)."]}}